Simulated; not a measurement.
{"material": "K₀.₅Ag₀.₅TaO₃/Ca₀.₅Pb₀.₅Sn₀.₂₅Ti₀.₇₅O₃ on KTaO₃(001)", "family": "junctions of perovskite oxides", "design": {"substrate": "KTaO3", "face": "001", "first": "K0.5Ag0.5TaO3", "second": "Ca0.5Pb0.5Sn0.25Ti0.75O3"}, "junction": "K₀.₅Ag₀.₅TaO₃/Ca₀.₅Pb₀.₅Sn₀.₂₅Ti₀.₇₅O₃ on KTaO₃(001)", "structure": "perovskite", "substrate": "KTaO₃", "face": "(001)", "method": {"program": "dft", "version": "0.2.0 for most permittivities and relaxations of superlattices", "settings": "PAW at 520 eV. Each layer is relaxed in r²SCAN as a strained bulk crystal. Its band edges are those of a dielectric-dependent hybrid, which is PBE0 with its share of exact exchange set once to the inverse of the layer's electronic permittivity in r²SCAN. r²SCAN adds the shifts from a finer k-mesh and from spin–orbit coupling. The potentials at the atoms of an r²SCAN superlattice line up the two layers, whose middles are held while the interfaces relax, and the barriers are the mean of its two interfaces'."}, "check_against_measurements": {"summary": "The barrier for holes was compared with five measured junctions (Schafranek et al., 2011; Treske et al., 2015; Baniecki et al., 2017; Kim et al., 2019; Hoffmann et al., 2026), which are too few for a verdict. Two of the five are photoemission values that their authors think 0.3 and 0.4 eV too small, and two more junctions were left out since laboratories disagree. Its mean error was 0.58 eV in a value, more than the measured values' mean size of 0.34 eV, and 0.43 eV in a change between two junctions, which beats predicting no change (0.73 eV) only through one of the five. Two barriers calculated as 1.1 eV were measured as 0.16 and 0.30 eV, and one calculated as −0.54 eV as 0.15 eV. HSE06, which hadn't been chosen beforehand, did better on the same five, with 0.37 eV in a value and 0.16 eV in a change. The barrier for electrons did worse than predicting no change, with a mean error of 1.2 eV on six junctions, whose values were derived from valence offsets and gaps, or from tunnelling fits that their authors call underestimates (Kim et al., 2017 and 2019; Cho et al., 2021). Alloys and the gaps are unchecked.", "properties": {"barrier for holes": {"bar": "missed, with too few cases, an error in a change of 0.43 eV, against a bar of 0.35 and 0.73 for predicting no change, and an error in a value of 0.58 eV, against a bar of 0.17", "least_change_taken_as_resolved": "0.75 eV"}}, "failed": {"barrier for electrons": "an error in a change of 0.83 eV, against a bar of 0.13 and 0.27 for predicting no change"}}, "warnings": "An alloy is one small ordered cell, the interfaces are undoped, and the atoms don't vibrate. Whether a layer could be grown, or would relax its strain, separate or take another structure, is untested. Each bulk layer keeps a centre of inversion, so a ferroelectric is calculated unpolarised. The superlattice's free planes can polarise. In five junctions with a titanate, barring their moves in the plane changed the r²SCAN line-up by up to 0.05 eV. Relaxed in the DFT code's r²SCAN, eleven alloys' lattice constants lay from 0.1% below to 0.8% above the interpolated ones, so an alloy's strains can be out by that much. Two B cations in equal amounts are in rock-salt order, whose gap may be far from a random alloy's. The layers share an AO plane at one interface and a BO₂ plane at the other, and the barriers are the mean of the two. Those planes leave no charge even where the cations' valences differ, so any electron gas is left out.", "definitions": "The barrier for electrons is the second layer's conduction edge less the first's, and that for holes is the first's valence edge less the second's. Of the four methods, the last is the result, and the only one that the check against measurements speaks of. The substrate only sets the lattice in the plane. Strain is positive under tension, against a lattice that in an alloy is interpolated linearly between calculated ones.", "barriers_from_the_first_layer_into_the_second_eV": {"r²SCAN": {"electrons": -0.299, "holes": -0.657}, "HSE06": {"electrons": -0.142, "holes": -0.945}, "dielectric-dependent hybrid": {"electrons": -0.254, "holes": -0.961}, "that hybrid with spin–orbit coupling": {"electrons": -0.124, "holes": -0.96}}, "calculated_alignment": "straddling (type I)", "layers": [{"material": "K₀.₅Ag₀.₅TaO₃", "is_an_ordered_model_of_an_alloy": true, "strains_along_the_cell_vectors_in_the_plane_percent": [0.8, 0.8], "principal_strains_in_the_plane_percent": [0.8, 0.8], "strain_along_the_growth_percent": 0.22, "mean_bonds_A": {"Ta–O": 1.991}, "mean_B_O_B_angles_degrees": {"in the plane": 179.9, "across the plane": 179.9}, "electronic_permittivity_r2scan": 5.32, "share_of_exact_exchange": 0.188, "orbitals_of_the_edges_r2scan": {"valence": {"O 2p": 0.832, "Ag 4d": 0.167}, "conduction": {"Ta 5d": 0.98, "Ag 4d": 0.019}}, "gap_eV": {"r²SCAN": 2.556, "HSE06": 3.523, "dielectric-dependent hybrid": 3.732, "that hybrid with spin–orbit coupling": 3.576}, "structure_before_relaxing_A": {"symbols": ["O", "O", "O", "O", "O", "O", "O", "O", "O", "O", "O", "O", "Ta", "Ta", "Ta", "Ta", "K", "Ag", "K", "Ag"], "cell": [[5.643, 0.0, 0.0], [0.0, 5.643, 0.0], [0.0, 0.0, 7.879059]], "positions": [[1.269675, 1.551825, -0.196971], [4.091175, 1.269675, 0.196971], [1.551825, 4.373325, -0.196971], [4.373325, 4.091175, 0.196971], [0.282158, 0.0, 1.969765], [2.539342, 2.8215, 1.969765], [1.269675, 1.551825, 4.1365], [4.091175, 1.269675, 3.742559], [1.551825, 4.373325, 4.1365], [4.373325, 4.091175, 3.742559], [-0.282158, 0.0, 5.909294], [3.103658, 2.8215, 5.909294], [0.0, 0.0, 0.0], [2.8215, 2.8215, 0.0], [0.0, 0.0, 3.939529], [2.8215, 2.8215, 3.939529], [2.8215, 0.0, 1.969765], [0.0, 2.8215, 1.969765], [2.8215, 0.0, 5.909294], [0.0, 2.8215, 5.909294]]}, "structure_after_relaxing_A": {"symbols": ["O", "O", "O", "O", "O", "O", "O", "O", "O", "O", "O", "O", "Ta", "Ta", "Ta", "Ta", "K", "Ag", "K", "Ag"], "cell": [[5.643, 0.0, 0.0], [0.0, 5.643, 0.0], [0.0, 0.0, 7.934415]], "positions": [[1.412624, 1.408872, 7.932573], [4.232985, 1.411479, 0.001089], [1.410015, 4.231521, 7.933325], [4.230376, 4.234128, 0.001841], [0.00142, 0.000384, 1.983604], [2.819032, 2.821219, 1.983604], [1.412624, 1.408872, 3.969049], [4.232985, 1.411479, 3.966118], [1.410015, 4.231521, 3.968297], [4.230376, 4.234128, 3.965366], [5.64158, -0.000384, 5.950811], [2.823968, 2.821781, 5.950811], [-0.0, -0.0, -0.0], [2.8215, 2.8215, -0.0], [-0.0, -0.0, 3.967207], [2.8215, 2.8215, 3.967207], [2.821121, 0.000383, 1.983604], [-0.000274, 2.82103, 1.983604], [2.821879, -0.000383, 5.950811], [0.000274, 2.82197, 5.950811]]}}, {"material": "Ca₀.₅Pb₀.₅Sn₀.₂₅Ti₀.₇₅O₃", "is_an_ordered_model_of_an_alloy": true, "strains_along_the_cell_vectors_in_the_plane_percent": [2.02, 2.02], "principal_strains_in_the_plane_percent": [2.02, 2.02], "strain_along_the_growth_percent": -1.5, "mean_bonds_A": {"Sn–O": 2.061, "Ti–O": 1.985}, "mean_B_O_B_angles_degrees": {"in the plane": 161.3, "across the plane": 156.8}, "electronic_permittivity_r2scan": 5.99, "share_of_exact_exchange": 0.167, "orbitals_of_the_edges_r2scan": {"valence": {"O 2p": 0.714, "Pb 6s": 0.272, "Pb 6p": 0.01}, "conduction": {"O 2p": 0.012, "Ti 3d": 0.983}}, "gap_eV": {"r²SCAN": 1.6, "HSE06": 2.435, "dielectric-dependent hybrid": 2.517, "that hybrid with spin–orbit coupling": 2.492}, "structure_before_relaxing_A": {"symbols": ["O", "O", "O", "O", "O", "O", "O", "O", "O", "O", "O", "O", "Sn", "Ti", "Ti", "Ti", "Ca", "Pb", "Ca", "Pb"], "cell": [[5.643, 0.0, 0.0], [0.0, 5.643, 0.0], [0.0, 0.0, 7.728478]], "positions": [[1.269675, 1.551825, -0.193212], [4.091175, 1.269675, 0.193212], [1.551825, 4.373325, -0.193212], [4.373325, 4.091175, 0.193212], [0.282149, 0.0, 1.93212], [2.539351, 2.8215, 1.93212], [1.269675, 1.551825, 4.057451], [4.091175, 1.269675, 3.671027], [1.551825, 4.373325, 4.057451], [4.373325, 4.091175, 3.671027], [-0.282149, 0.0, 5.796359], [3.103649, 2.8215, 5.796359], [0.0, 0.0, 0.0], [2.8215, 2.8215, 0.0], [0.0, 0.0, 3.864239], [2.8215, 2.8215, 3.864239], [2.8215, 0.0, 1.93212], [0.0, 2.8215, 1.93212], [2.8215, 0.0, 5.796359], [0.0, 2.8215, 5.796359]]}, "structure_after_relaxing_A": {"symbols": ["O", "O", "O", "O", "O", "O", "O", "O", "O", "O", "O", "O", "Sn", "Ti", "Ti", "Ti", "Ca", "Pb", "Ca", "Pb"], "cell": [[5.643, 0.0, 0.0], [0.0, 5.643, 0.0], [0.015948, -0.020036, 7.704881]], "positions": [[1.365145, 1.521865, 7.431384], [4.031411, 1.274002, 0.33771], [1.627537, 4.348962, 7.367171], [4.293803, 4.101099, 0.273498], [0.457702, -0.038517, 1.981855], [2.5132, 2.944066, 1.940089], [1.36955, 1.449885, 4.095038], [4.127433, 1.288039, 3.55024], [1.531515, 4.334925, 4.154641], [4.289398, 4.173079, 3.609843], [5.201246, 0.018481, 5.723026], [3.145748, 2.678898, 5.764792], [0.0, 0.0, -0.0], [2.8215, 2.8215, -0.0], [0.007974, -0.010018, 3.852441], [2.829474, 2.811482, 3.852441], [2.852733, -0.170789, 1.972815], [-0.088785, 2.750537, 1.964003], [2.806215, 0.150753, 5.732066], [0.104733, 2.872427, 5.740878]]}}], "superlattice": {"thicknesses_A": {"Ca₀.₅Pb₀.₅Sn₀.₂₅Ti₀.₇₅O₃": 21.2, "K₀.₅Ag₀.₅TaO₃": 25.8}, "atoms_held": [1, 3, 6, 8, 11, 14, 17, 20, 23, 26, 29, 31, 34, 36, 39, 42, 45, 48, 51, 53, 56, 59, 63, 66, 70, 73, 76, 79, 82, 85, 89, 92, 95, 98, 102, 105, 108, 111, 115, 118], "structure_before_relaxing_A": {"symbols": ["O", "O", "O", "O", "O", "O", "O", "O", "O", "O", "O", "O", "O", "O", "O", "O", "O", "O", "O", "O", "O", "O", "O", "O", "O", "O", "O", "O", "O", "O", "O", "O", "O", "Sn", "Sn", "Sn", "Ti", "Ti", "Ti", "Ti", "Ti", "Ti", "Ti", "Ti", "Ca", "Ca", "Ca", "Pb", "Pb", "Pb", "Ca", "Ca", "Pb", "Pb", "Pb", "O", "O", "O", "O", "O", "O", "O", "O", "O", "O", "O", "O", "O", "O", "O", "O", "O", "O", "O", "O", "O", "O", "O", "O", "O", "O", "O", "O", "O", "O", "O", "O", "O", "O", "O", "O", "O", "O", "O", "Ta", "Ta", "Ta", "Ta", "Ta", "Ta", "Ta", "Ta", "Ta", "Ta", "Ta", "Ta", "Ta", "K", "K", "K", "Ag", "Ag", "Ag", "K", "K", "K", "K", "Ag", "Ag", "Ag"], "cell": [[5.643, 0.0, 0.0], [0.0, 5.643, 0.0], [0.043857, -0.055099, 46.975272]], "positions": [[1.393054, 1.486802, 46.701774], [1.365145, 1.521865, 7.431384], [1.381093, 1.501829, 15.136265], [4.047359, 1.253966, 8.042591], [4.063307, 1.23393, 15.747472], [1.655446, 4.313899, 46.637561], [1.627537, 4.348962, 7.367171], [1.643485, 4.328926, 15.072052], [4.309751, 4.081063, 7.978379], [4.325699, 4.061027, 15.68326], [0.457702, 5.604483, 1.981855], [0.47365, 5.584447, 9.686736], [0.489598, 5.564411, 17.391617], [2.5132, 2.944066, 1.940089], [2.529148, 2.92403, 9.64497], [2.545096, 2.903994, 17.349851], [1.36955, 1.449885, 4.095038], [1.385498, 1.429849, 11.799919], [1.401446, 1.409813, 19.5048], [4.127433, 1.288039, 3.55024], [4.143381, 1.268003, 11.255121], [4.159329, 1.247967, 18.960002], [1.531515, 4.334925, 4.154641], [1.547463, 4.314889, 11.859522], [1.563411, 4.294853, 19.564403], [4.289398, 4.173079, 3.609843], [4.305346, 4.153043, 11.314724], [4.321294, 4.133007, 19.019605], [5.201246, 0.018481, 5.723026], [5.217194, -0.001555, 13.427907], [3.145748, 2.678898, 5.764792], [3.161696, 2.658862, 13.469673], [3.177644, 2.638826, 21.174554], [-0.0, -0.0, -0.0], [0.015948, 5.622964, 7.704881], [0.031896, 5.602928, 15.409762], [2.837448, 2.801464, 7.704881], [2.853396, 2.781428, 15.409762], [0.007974, 5.632982, 3.852441], [0.023922, 5.612946, 11.557322], [0.03987, 5.59291, 19.262203], [2.829474, 2.811482, 3.852441], [2.845422, 2.791446, 11.557322], [2.86137, 2.77141, 19.262203], [2.852733, 5.472211, 1.972815], [2.868681, 5.452175, 9.677696], [2.884629, 5.432139, 17.382577], [5.554215, 2.750537, 1.964003], [5.570163, 2.730501, 9.668884], [5.586111, 2.710465, 17.373765], [2.806215, 0.150753, 5.732066], [2.822163, 0.130717, 13.436947], [0.104733, 2.872427, 5.740878], [0.120681, 2.852391, 13.445759], [0.136629, 2.832355, 21.15064], [1.456481, 1.353773, 23.170185], [1.456481, 1.353773, 31.1046], [1.456481, 1.353773, 39.039015], [4.276842, 1.35638, 23.173116], [4.276842, 1.35638, 31.107531], [4.276842, 1.35638, 39.041946], [4.232985, 1.411479, 0.001089], [1.453872, 4.176422, 23.170937], [1.453872, 4.176422, 31.105352], [1.453872, 4.176422, 39.039767], [4.274233, 4.179029, 23.173868], [4.274233, 4.179029, 31.108283], [4.274233, 4.179029, 39.042698], [4.230376, 4.234128, 0.001841], [0.045277, 5.588285, 25.155631], [0.045277, 5.588285, 33.090046], [0.045277, 5.588285, 41.024461], [2.862889, 2.76612, 25.155631], [2.862889, 2.76612, 33.090046], [2.862889, 2.76612, 41.024461], [1.456481, 1.353773, 27.141076], [1.456481, 1.353773, 35.075491], [1.456481, 1.353773, 43.009906], [4.276842, 1.35638, 27.138145], [4.276842, 1.35638, 35.07256], [4.276842, 1.35638, 43.006975], [1.453872, 4.176422, 27.140324], [1.453872, 4.176422, 35.074739], [1.453872, 4.176422, 43.009154], [4.274233, 4.179029, 27.137393], [4.274233, 4.179029, 35.071808], [4.274233, 4.179029, 43.006223], [0.042437, 5.587517, 21.188423], [0.042437, 5.587517, 29.122838], [0.042437, 5.587517, 37.057253], [0.042437, 5.587517, 44.991668], [2.867825, 2.766682, 29.122838], [2.867825, 2.766682, 37.057253], [2.867825, 2.766682, 44.991668], [0.043857, 5.587901, 23.172027], [0.043857, 5.587901, 31.106442], [0.043857, 5.587901, 39.040857], [2.865357, 2.766401, 23.172027], [2.865357, 2.766401, 31.106442], [2.865357, 2.766401, 39.040857], [2.8215, 2.8215, 0.0], [0.043857, 5.587901, 27.139234], [0.043857, 5.587901, 35.073649], [0.043857, 5.587901, 43.008064], [2.865357, 2.766401, 27.139234], [2.865357, 2.766401, 35.073649], [2.865357, 2.766401, 43.008064], [2.864978, 5.588284, 25.155631], [2.864978, 5.588284, 33.090046], [2.864978, 5.588284, 41.024461], [0.043583, 2.765931, 25.155631], [0.043583, 2.765931, 33.090046], [0.043583, 2.765931, 41.024461], [2.865736, 5.587518, 21.188423], [2.865736, 5.587518, 29.122838], [2.865736, 5.587518, 37.057253], [2.865736, 5.587518, 44.991668], [0.044131, 2.766871, 29.122838], [0.044131, 2.766871, 37.057253], [0.044131, 2.766871, 44.991668]]}, "structure_after_relaxing_A": {"symbols": ["O", "O", "O", "O", "O", "O", "O", "O", "O", "O", "O", "O", "O", "O", "O", "O", "O", "O", "O", "O", "O", "O", "O", "O", "O", "O", "O", "O", "O", "O", "O", "O", "O", "Sn", "Sn", "Sn", "Ti", "Ti", "Ti", "Ti", "Ti", "Ti", "Ti", "Ti", "Ca", "Ca", "Ca", "Pb", "Pb", "Pb", "Ca", "Ca", "Pb", "Pb", "Pb", "O", "O", "O", "O", "O", "O", "O", "O", "O", "O", "O", "O", "O", "O", "O", "O", "O", "O", "O", "O", "O", "O", "O", "O", "O", "O", "O", "O", "O", "O", "O", "O", "O", "O", "O", "O", "O", "O", "O", "Ta", "Ta", "Ta", "Ta", "Ta", "Ta", "Ta", "Ta", "Ta", "Ta", "Ta", "Ta", "Ta", "K", "K", "K", "Ag", "Ag", "Ag", "K", "K", "K", "K", "Ag", "Ag", "Ag"], "cell": [[5.643, 0.0, 0.0], [0.0, 5.643, 0.0], [0.043857, -0.055099, 46.975272]], "positions": [[1.25932, 1.60283, 46.735465], [1.365145, 1.521865, 7.431384], [1.374407, 1.503564, 15.144463], [4.047359, 1.253966, 8.042591], [4.040554, 1.212185, 15.741425], [1.668596, 4.349314, 46.928561], [1.627537, 4.348962, 7.367171], [1.639782, 4.330329, 15.077866], [4.309751, 4.081063, 7.978379], [4.331706, 4.049789, 15.627863], [0.413993, 5.694162, 1.983423], [0.47365, 5.584447, 9.686736], [0.445892, 5.51112, 17.381704], [2.579809, 2.865922, 1.963469], [2.529148, 2.92403, 9.64497], [2.648454, 2.903242, 17.334561], [1.387472, 1.485181, 4.118902], [1.385498, 1.429849, 11.799919], [1.429421, 1.385341, 19.346878], [4.129361, 1.24241, 3.573735], [4.143381, 1.268003, 11.255121], [4.253279, 1.239774, 19.033081], [1.608326, 4.334147, 4.126519], [1.547463, 4.314889, 11.859522], [1.497239, 4.157611, 19.411082], [4.337865, 4.167924, 3.61054], [4.305346, 4.153043, 11.314724], [4.361151, 4.123492, 19.128243], [5.210143, 0.010123, 5.731882], [5.217194, -0.001555, 13.427907], [3.179785, 2.670076, 5.780579], [3.161696, 2.658862, 13.469673], [3.042756, 2.740683, 21.235777], [-0.01566, 0.002757, -0.030953], [0.015948, 5.622964, 7.704881], [0.016929, 5.613184, 15.405363], [2.837448, 2.801464, 7.704881], [2.845997, 2.791329, 15.390133], [-0.155248, 5.643402, 3.822107], [0.023922, 5.612946, 11.557322], [-0.042225, 5.628556, 19.238388], [2.696585, 2.827871, 3.899155], [2.845422, 2.791446, 11.557322], [2.658872, 2.770784, 19.236399], [2.769547, 5.466083, 2.005706], [2.868681, 5.452175, 9.677696], [2.819074, 5.468042, 17.41157], [5.523113, 2.737309, 1.951589], [5.570163, 2.730501, 9.668884], [5.50921, 2.764706, 17.368588], [2.768198, 0.173914, 5.756029], [2.822163, 0.130717, 13.436947], [0.038047, 2.882988, 5.758116], [0.120681, 2.852391, 13.445759], [-0.119394, 2.910714, 21.057735], [1.468299, 1.344799, 23.149638], [1.456481, 1.353773, 31.1046], [1.456579, 1.354163, 39.004341], [4.292709, 1.355785, 23.262501], [4.276842, 1.35638, 31.107531], [4.275552, 1.353791, 39.052386], [3.996517, 1.261641, 0.294332], [1.465738, 4.172479, 23.129102], [1.453872, 4.176422, 31.105352], [1.45692, 4.174673, 39.015756], [4.30934, 4.149721, 23.237465], [4.274233, 4.179029, 31.108283], [4.274972, 4.174878, 39.063491], [4.302764, 4.106548, 0.2631], [0.09051, 5.561275, 25.176042], [0.045277, 5.588285, 33.090046], [0.114611, 5.596463, 41.01198], [2.817953, 2.772648, 25.173944], [2.862889, 2.76612, 33.090046], [2.795149, 2.742779, 41.012061], [1.453514, 1.353181, 27.166354], [1.456481, 1.353773, 35.075491], [1.467686, 1.359164, 43.079486], [4.274841, 1.353903, 27.127144], [4.276842, 1.35638, 35.07256], [4.277463, 1.329315, 42.926676], [1.451997, 4.174895, 27.179641], [1.453872, 4.176422, 35.074739], [1.501319, 4.176917, 43.046259], [4.270987, 4.178951, 27.137295], [4.274233, 4.179029, 35.071808], [4.311943, 4.143729, 42.869638], [-0.052142, 5.552015, 21.226399], [0.031894, 5.588961, 29.129671], [0.042437, 5.587517, 37.057253], [-0.089708, 5.492446, 44.934606], [2.880061, 2.76228, 29.129049], [2.867825, 2.766682, 37.057253], [3.109874, 2.782459, 44.981386], [-0.004901, 5.634919, 23.19746], [0.043857, 5.587901, 31.106442], [0.063497, 5.588093, 39.042583], [2.808018, 2.795191, 23.184754], [2.865357, 2.766401, 31.106442], [2.875972, 2.763484, 39.028775], [2.763383, 2.826959, -0.057895], [0.052674, 5.597891, 27.152615], [0.043857, 5.587901, 35.073649], [0.021688, 5.619129, 43.005079], [2.868294, 2.775616, 27.148909], [2.865357, 2.766401, 35.073649], [2.859811, 2.797943, 42.971957], [2.855831, 5.594128, 25.177545], [2.864978, 5.588284, 33.090046], [2.866958, 5.591746, 41.007037], [0.016428, 2.798717, 25.214762], [0.043583, 2.765931, 33.090046], [0.043365, 2.780845, 41.001321], [2.832974, 5.612401, 21.173863], [2.868873, 5.589676, 29.131032], [2.865736, 5.587518, 37.057253], [2.860211, 5.616906, 44.953796], [0.045518, 2.770927, 29.1401], [0.044131, 2.766871, 37.057253], [0.029828, 2.795954, 44.911928]]}}, "run_times": ["r²SCAN relaxation of a strained layer in the DFT code, 4 runs (20 atoms): 26 to 115 s each on 16 vCPUs (AMD EPYC, Intel Xeon).", "r²SCAN bands and permittivity of a strained layer in the DFT code, 2 runs (20 atoms): 64 to 211 s each on 16 vCPUs (AMD EPYC, Intel Xeon).", "r²SCAN, HSE06, dielectric-dependent hybrid and spin–orbit levels of a strained layer in the DFT code, 2 runs (20 atoms): 138 to 307 s each on 16 vCPUs (AMD EPYC, Intel Xeon).", "r²SCAN relaxation of the superlattice (120 atoms): 593 s on 16 vCPUs (Intel Xeon)."]}